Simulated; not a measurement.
{"formula": "Ni6Al3Si", "space_group": "P2_1/m", "property": "orbital make-up of the electronic states", "method": {"name": "r²SCAN, with Löwdin's projections of the states", "program": "our DFT code", "known_error": "In our tests on 61 crystals, our DFT code and VASP agreed within 0.05 eV on a centre and 1 point on a share nine times in ten, but another choice of orbitals often changes a share by 10 to 60% of itself, and typically moves a centre by 0.1 eV, or by 0.3 for an early metal's d and 0.7 for a metal's p."}, "notes": ["Our DFT code projects the states on free atoms' orbitals, made orthogonal by Löwdin's method, and our own script averages over energy, so counts and shares are approximate.", "A shell's centre is the mean energy of the middle 80% of its filled states, over all its element's atoms, and its marks are the means around their 10% and 90% points. Its count includes its share of the bonds, so a formally empty shell has one too.", "Energies are from the Fermi level, and states are counted down to −12 eV, or −17 for Al 3p and Si 3p. A shell may have gaps between its marks, so its centre is a mean and needn't be a level. Weight in a distant band can pull a mark far out, and the centre too.", "Densities of states are of both spins, and are converged to about 5%, except beside narrow peaks and in dips. Those at the Fermi level are averaged over about 0.1 eV, so beside a steep edge they take in its tail.", "The rest of the states lies in shells that aren't named, such as most elements' outer s, or in no orbital, as between the atoms. Most metals' empty p shells aren't projected on, so their neighbours' counts and shares take in part of that weight."], "structure": {"cell": {"a": 6.881, "b": 4.014, "c": 8.527, "beta": 107.15}, "sites": [["Ni", "2e", 0.0483, 0.25, 0.4076], ["Ni", "2e", 0.2687, 0.25, 0.0015], ["Ni", "2e", 0.3527, 0.25, 0.3104], ["Ni", "2e", 0.4427, 0.25, 0.6159], ["Ni", "2e", 0.6421, 0.25, 0.1834], ["Ni", "2e", 0.8428, 0.25, 0.804], ["Al", "2e", 0.1441, 0.25, 0.7035], ["Al", "2e", 0.7324, 0.25, 0.5016], ["Al", "2e", 0.9634, 0.25, 0.1061], ["Si", "2e", 0.5566, 0.25, 0.8919]], "relaxed_in": "r²SCAN", "starting_structure": "a calculated one from the Alexandria database"}, "values": {"filled_shells": {"Ni 3d": {"electrons_per_atom": 8.9, "centre_eV": -2.28, "lower_mark_eV": -4.2, "upper_mark_eV": -0.7}, "Al 3p": {"electrons_per_atom": 2.4, "centre_eV": -4.6, "lower_mark_eV": -8.6, "upper_mark_eV": -1.5}, "Si 3p": {"electrons_per_atom": 3.0, "centre_eV": -5.16, "lower_mark_eV": -8.4, "upper_mark_eV": -1.8}}, "states_at_the_fermi_level_per_eV_per_atom": 0.51, "mean_states_per_eV_per_atom_in_ranges_from_the_fermi_level": {"−1.5 to 0 eV": 0.97, "−0.3 to 0 eV": 0.58, "0 to 0.3 eV": 0.44, "0 to 1.5 eV": 0.32}, "shares_at_the_fermi_level_percent": {"Ni 3d": 68, "Al 3p": 15, "Si 3p": 5, "the rest": 11}, "states_at_the_fermi_level_per_eV_per_atom_of_its_element": {"Ni 3d": 0.58, "Al 3p": 0.26, "Si 3p": 0.27}}, "ground_state": {"method": "r²SCAN", "program": "our DFT code", "energy_above_hull_meV_per_atom": 52, "magnetic_order": "none"}, "notes_on_the_results": {"notes": ["Within 1.5 eV of the Fermi level the density of states, per eV and atom and averaged over about 0.1 eV, is highest (2.01) at −0.90 eV. It stays above half of that from −1.18 to −0.68 eV. Within 1.5 eV of the Fermi level it is lowest (0.21) at the upper end of that range."]}, "run_times": {"this_property": ["Our DFT code, r²SCAN single point with density of states (20 atoms, 270 k-points, 1,280-point k-mesh for the density of states): 69 s on 16 vCPUs (AMD EPYC)."]}}